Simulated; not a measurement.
{"material": "PdSn₃ on Si(110)", "family": "metallic compounds on silicon and germanium", "design": {"semiconductor": "Si", "face": "(110)", "contact": "PdSn3"}, "name": "PdSn₃ on Si(110)", "semiconductor": "Si", "semiconductor_face": "(110)", "contact": "PdSn3", "contact_structure": "relaxed from COD 1536193", "contact_space_group": "Cmce", "spin": "none, so any magnetic order is left out", "terminating_element": null, "segregated_element": null, "method": "Periodic cells of alternating semiconductor and contact, each with two interfaces and its own orientation of the contact, which takes the strain. The learned potential PET-MAD chose each cell's endings and arrangement. Our DFT code then relaxed all but the semiconductor's middle in r²SCAN (PAW, 480 eV). A barrier joins r²SCAN's Fermi level to the bulk's HSE06 band edges through the electrostatic potential in that middle, with spin–orbit coupling in the valence edge. It and the interface energy are means of the cell's two interfaces. The interface energy is against the bulk semiconductor and the strained contact, whose strain energy is the learned potential's, at the chemical potentials given, which are in the middle of any range that is left free, and against the pure element for any added atoms. That with no reservoir has each cell at the potentials that favour it least, of those that the two crystals allow. A relaxation has settled once its forces are under 0.12 eV/Å and the next step promises under 0.03 eV, or once they are under 0.35 eV/Å and two steps have gained under 0.03 eV.", "check_against_measurements": {"summary": "This method failed its comparison with measurements on such contacts. Against published barriers of 12 compound contacts on Si and Ge, half of them sputtered nitrides and most with one reading, it was 0.30 eV off (root mean square). The difference between two contacts was 0.36 eV off, which is worse than the 0.26 eV of predicting none, and had the right sign in only 7 of 18 pairs that differ by 0.2 eV or more. Three of the nitrides, including the worst miss, had an amorphous layer at the interface, which the calculation lacks, but it fails without them too. SiGe and interface energies are unchecked. So these values are this method's, and aren't known to be a real contact's.", "properties": {}}, "notes": ["with one cell, the barrier is that of the arrangement found, and another search could give a different one", "every interface is clean and at 0 K; the search lets the outer 3 to 4 Å of each crystal mix, which for a reactive metal can take up most or all of the contact, as that may be only 11 Å thick", "the search is short and can miss the lowest arrangement, and the barriers have no image lowering or band bending", "the k-mesh is shifted to leave out the zone's centre, so states at a band's very edge aren't sampled; a negative barrier means that the Fermi level lies in the band, and its size is rough", "VASP supplied the band edges' small steps from the k-mesh to the true extrema, and the spin–orbit shift"], "electron_barrier_eV": 0.7, "hole_barrier_eV": 0.41, "hse06_band_gap_eV": 1.12, "interface_energy_J_per_m2": 0.67, "interface_energy_with_no_reservoir_J_per_m2": 0.82, "values_are": "means over the cells", "cells_without_a_result": 0, "barrier_standard_error_eV": 0.14, "barrier_standard_error_is": "from the 0.14 eV by which such a contact's cells usually scatter", "chemical_potentials_against_the_elements_eV": {"Si": 0.0, "Pd": -0.6, "Sn": -0.2}, "cells": [{"contact_face": "(110)", "contact_strains_percent": [1.9, 1.8], "area_angstrom2": 62.8, "formula": "Pd11Si77Sn27", "electron_barrier_eV": 0.7, "hole_barrier_eV": 0.41, "interface_energy_J_per_m2": 0.67, "k_mesh": [4, 4, 1], "largest_force_eV_per_angstrom": 0.052, "relaxation_settled": true, "thickest_mixed_layer_angstrom": 0.0, "contact_atoms": 38, "contact_atoms_over_3.6_angstrom_from_the_semiconductors": 24, "structure_from_the_learned_potential": {"lattice_angstrom": [[3.846, 5.44, 0.0], [-7.693, 5.44, 0.0], [2.285, -1.107, 38.761]], "species": ["Pd", "Sn", "Sn", "Sn", "Sn", "Pd", "Pd", "Sn", "Sn", "Pd", "Si", "Si", "Si", "Si", "Si", "Si", "Si", "Si", "Si", "Si", "Si", "Si", "Si", "Si", "Si", "Si", "Si", "Si", "Si", "Si", "Si", "Si", "Si", "Si", "Si", "Si", "Si", "Si", "Si", "Si", "Si", "Si", "Si", "Si", "Si", "Si", "Si", "Si", "Si", "Si", "Si", "Si", "Si", "Si", "Si", "Si", "Si", "Si", "Si", "Si", "Si", "Si", "Si", "Si", "Si", "Si", "Si", "Si", "Si", "Si", "Si", "Si", "Si", "Si", "Si", "Si", "Si", "Si", "Si", "Si", "Si", "Si", "Si", "Si", "Si", "Si", "Si", "Sn", "Pd", "Sn", "Sn", "Pd", "Sn", "Sn", "Sn", "Sn", "Pd", "Sn", "Sn", "Pd", "Sn", "Sn", "Sn", "Sn", "Pd", "Sn", "Sn", "Pd", "Sn", "Sn", "Sn", "Sn", "Pd", "Sn", "Sn"], "cartesian_positions_angstrom": [[-0.422, 3.982, -15.924], [2.248, 4.731, -15.368], [-3.545, 7.477, -15.348], [-2.376, 2.802, -14.426], [1.045, 1.788, -13.982], [-3.018, 9.97, -14.071], [-1.25, 7.804, -13.983], [-4.18, 5.12, -13.632], [-0.176, 5.449, -13.53], [2.562, 6.185, -13.065], [-3.877, 9.674, -11.75], [-1.918, 8.246, -11.71], [-5.737, 8.226, -11.618], [-1.842, 2.577, -11.521], [-0.005, 4.026, -11.358], [-3.766, 3.985, -11.344], [-5.761, 6.8, -9.708], [-1.933, 6.87, -9.716], [-3.828, 10.856, -9.682], [-3.812, 5.478, -9.564], [1.945, 6.76, -9.554], [-0.025, 5.49, -9.558], [-5.767, 8.158, -7.747], [-1.91, 8.172, -7.733], [-3.834, 9.518, -7.732], [-1.918, 2.725, -7.665], [-3.834, 4.096, -7.666], [-0.001, 4.087, -7.672], [-1.917, 6.811, -5.79], [-5.77, 6.811, -5.793], [-1.916, 1.354, -5.759], [-3.844, 5.455, -5.756], [0.006, -0.008, -5.789], [0.002, 5.444, -5.757], [-3.846, 4.08, -3.846], [-3.846, 9.519, -3.846], [0.0, 4.08, -3.846], [-1.923, 8.159, -3.846], [1.923, 2.72, -3.846], [-1.923, 2.72, -3.846], [-1.923, 6.8, -1.923], [-5.77, 6.8, -1.923], [-1.923, 1.36, -1.923], [-3.846, 5.44, -1.923], [0.0, 0.0, -1.923], [0.0, 5.44, -1.923], [-3.846, 4.08, 0.0], [-3.846, 9.519, 0.0], [0.0, 4.08, 0.0], [-1.923, 8.159, 0.0], [1.923, 2.72, 0.0], [-1.923, 2.72, 0.0], [-1.923, 6.8, 1.923], [-5.77, 6.8, 1.923], [-1.923, 1.36, 1.923], [-3.846, 5.44, 1.923], [0.0, 0.0, 1.923], [0.0, 5.44, 1.923], [-3.846, 4.08, 3.846], [-3.846, 9.519, 3.846], [0.0, 4.08, 3.846], [-1.923, 8.159, 3.846], [1.923, 2.72, 3.846], [-1.923, 2.72, 3.846], [-1.919, 6.788, 5.761], [-5.776, 6.795, 5.756], [-1.931, 1.36, 5.789], [-3.85, 5.437, 5.785], [-0.007, 0.002, 5.756], [-0.003, 5.422, 5.8], [-3.851, 9.502, 7.652], [1.916, 2.716, 7.668], [-1.921, 8.153, 7.673], [-3.848, 4.075, 7.724], [-1.948, 2.706, 7.739], [-0.02, 4.072, 7.756], [-0.026, 0.021, 9.526], [-5.757, 6.756, 9.553], [-1.934, 6.818, 9.609], [-3.816, 5.425, 9.659], [1.886, 6.79, 9.681], [-0.033, 5.411, 9.729], [-5.756, 8.161, 11.403], [-2.129, 8.26, 11.442], [-3.998, 9.68, 11.509], [-0.03, 3.938, 11.615], [-1.668, 2.295, 11.833], [-3.875, 4.228, 12.086], [-0.673, 0.442, 13.192], [-5.65, 6.526, 13.462], [-1.871, 6.918, 13.633], [-2.977, 2.228, 13.865], [0.749, 4.929, 13.982], [-3.56, 9.185, 14.572], [-2.557, 4.549, 15.303], [-0.564, 1.912, 15.438], [-5.531, 7.898, 15.963], [-0.27, 7.12, 16.383], [-5.349, 5.137, 16.442], [-0.089, 4.343, 16.626], [-3.099, 7.664, 17.439], [2.636, 5.001, 17.27], [1.081, 1.971, 18.427], [-2.058, 3.06, 18.324], [-6.491, 4.563, 18.971], [0.11, 5.471, 19.24], [-3.825, 5.359, 19.451], [-1.048, 0.852, 19.813], [-4.689, 8.754, 20.333], [-1.555, 7.762, 20.375], [-6.395, 5.869, 21.504], [-0.566, 3.213, 21.303], [-3.611, 6.598, 22.039], [1.536, 5.602, 22.201], [-3.392, 3.791, 22.235]]}, "structure_relaxed_in_r2scan": {"lattice_angstrom": [[3.846, 5.44, 0.0], [-7.693, 5.44, 0.0], [2.306, -1.162, 38.782]], "species": ["Pd", "Sn", "Sn", "Sn", "Sn", "Pd", "Pd", "Sn", "Sn", "Pd", "Si", "Si", "Si", "Si", "Si", "Si", "Si", "Si", "Si", "Si", "Si", "Si", "Si", "Si", "Si", "Si", "Si", "Si", "Si", "Si", "Si", "Si", "Si", "Si", "Si", "Si", "Si", "Si", "Si", "Si", "Si", "Si", "Si", "Si", "Si", "Si", "Si", "Si", "Si", "Si", "Si", "Si", "Si", "Si", "Si", "Si", "Si", "Si", "Si", "Si", "Si", "Si", "Si", "Si", "Si", "Si", "Si", "Si", "Si", "Si", "Si", "Si", "Si", "Si", "Si", "Si", "Si", "Si", "Si", "Si", "Si", "Si", "Si", "Si", "Si", "Si", "Si", "Sn", "Pd", "Sn", "Sn", "Pd", "Sn", "Sn", "Sn", "Sn", "Pd", "Sn", "Sn", "Pd", "Sn", "Sn", "Sn", "Sn", "Pd", "Sn", "Sn", "Pd", "Sn", "Sn", "Sn", "Sn", "Pd", "Sn", "Sn"], "cartesian_positions_angstrom": [[-0.415, 3.957, -15.961], [2.217, 4.764, -15.342], [-3.592, 7.456, -15.272], [-2.377, 2.825, -14.412], [1.059, 1.78, -13.957], [-3.041, 9.972, -14.073], [-1.275, 7.781, -13.988], [-4.165, 5.099, -13.599], [-0.165, 5.443, -13.54], [2.557, 6.212, -13.051], [-3.866, 9.658, -11.73], [-1.92, 8.22, -11.682], [-5.749, 8.249, -11.62], [-1.843, 2.577, -11.488], [-0.027, 4.032, -11.354], [-3.768, 3.961, -11.31], [-5.764, 6.798, -9.709], [-1.93, 6.855, -9.704], [-3.821, 10.849, -9.67], [-3.815, 5.478, -9.55], [1.949, 6.748, -9.534], [-0.023, 5.487, -9.549], [-5.763, 8.158, -7.753], [-1.912, 8.168, -7.733], [-3.828, 9.516, -7.729], [-1.921, 2.724, -7.661], [-3.839, 4.095, -7.658], [-0.001, 4.08, -7.671], [-1.916, 6.808, -5.789], [-5.772, 6.812, -5.796], [-1.916, 1.354, -5.756], [-3.846, 5.454, -5.752], [0.005, -0.01, -5.787], [0.004, 5.441, -5.758], [-3.846, 4.08, -3.846], [-3.846, 9.519, -3.846], [0.0, 4.08, -3.846], [-1.923, 8.159, -3.846], [1.923, 2.72, -3.846], [-1.923, 2.72, -3.846], [-1.923, 6.8, -1.923], [-5.77, 6.8, -1.923], [-1.923, 1.36, -1.923], [-3.846, 5.44, -1.923], [0.0, 0.0, -1.923], [0.0, 5.44, -1.923], [-3.846, 4.08, 0.0], [-3.846, 9.519, 0.0], [0.0, 4.08, 0.0], [-1.923, 8.159, 0.0], [1.923, 2.72, 0.0], [-1.923, 2.72, 0.0], [-1.923, 6.8, 1.923], [-5.77, 6.8, 1.923], [-1.923, 1.36, 1.923], [-3.846, 5.44, 1.923], [0.0, 0.0, 1.923], [0.0, 5.44, 1.923], [-3.846, 4.08, 3.846], [-3.846, 9.519, 3.846], [0.0, 4.08, 3.846], [-1.923, 8.159, 3.846], [1.923, 2.72, 3.846], [-1.923, 2.72, 3.846], [-1.919, 6.79, 5.759], [-5.779, 6.797, 5.755], [-1.932, 1.364, 5.786], [-3.851, 5.438, 5.784], [-0.01, 0.003, 5.749], [-0.002, 5.421, 5.798], [-3.855, 9.502, 7.642], [1.913, 2.714, 7.669], [-1.924, 8.158, 7.663], [-3.848, 4.074, 7.721], [-1.946, 2.711, 7.729], [-0.02, 4.075, 7.759], [-0.036, 0.018, 9.512], [-5.765, 6.748, 9.547], [-1.937, 6.821, 9.59], [-3.814, 5.428, 9.653], [1.875, 6.797, 9.658], [-0.036, 5.419, 9.727], [-5.761, 8.16, 11.387], [-2.129, 8.278, 11.414], [-4.014, 9.675, 11.484], [-0.032, 3.929, 11.613], [-1.633, 2.255, 11.813], [-3.889, 4.259, 12.087], [-0.657, 0.428, 13.186], [-5.65, 6.541, 13.466], [-1.838, 6.914, 13.584], [-2.948, 2.246, 13.848], [0.736, 4.924, 13.973], [-3.507, 9.178, 14.594], [-2.523, 4.557, 15.301], [-0.513, 1.908, 15.394], [-5.549, 7.96, 15.974], [-0.28, 7.111, 16.356], [-5.319, 5.213, 16.461], [-0.078, 4.344, 16.632], [-3.113, 7.678, 17.472], [2.682, 5.064, 17.239], [1.062, 2.031, 18.455], [-2.053, 3.06, 18.329], [-6.494, 4.6, 18.993], [0.115, 5.516, 19.246], [-3.825, 5.327, 19.473], [-1.052, 0.84, 19.816], [-4.685, 8.744, 20.329], [-1.574, 7.793, 20.377], [-6.476, 5.818, 21.572], [-0.569, 3.246, 21.295], [-3.55, 6.59, 22.015], [1.564, 5.541, 22.237], [-3.389, 3.814, 22.291]]}}], "notes_on_the_results": {"notes": ["the search could add or remove atoms at the chemical potentials given, as if from a reservoir, and the interface energy includes what that gained; had the two crystals been their only source, with pure elements left over, the same cells would give 0.82 J/m², or less if those elements reacted in turn"]}, "run_times": ["structure search with the learned potential PET-MAD (115 atoms): 566 s on 16 vCPUs (AMD EPYC).", "r²SCAN relaxation in our DFT code (115 atoms): 98 s on 16 vCPUs (AMD EPYC).", "r²SCAN single point in our DFT code (115 atoms): 421 s on 16 vCPUs (Intel Xeon)."]}